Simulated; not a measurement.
{"formula": "GeI2", "space_group": "R-3m", "property": "relaxed structure and formation energy", "method": {"name": "r²SCAN+rVV10", "program": "our DFT code", "known_error": "On layered crystals in our tests, it missed measured formation enthalpies by 0.08 eV per atom and volumes by 1.9% on average. Its competing phases and elements may have used any of our builds. Put on one zero, their energies agreed within 0.13 meV per atom in nine of ten, but about one magnetic run in fifty ended in another state."}, "notes": ["A learned potential took the relaxation's first steps, and DFT finished it. No distortion of lower symmetry was looked for, except any that an order of spins or orbitals brings, so the crystal may be unstable against one.", "The values with spin–orbit coupling rest on a further run, with no atom moved. All the others leave it out. In our tests on six compounds, our DFT code and VASP differed by 0.01 eV per atom on average in the coupling's effect on the formation energy.", "The hull is built from a list of measured and predicted phases of these elements, in the same method. Most of those were relaxed by a learned potential and then loosely by DFT, which in a few left the potential's cell as it was.", "The relaxed crystal is itself among the listed phases, one from the Materials Project.", "The gap of a halide in r²SCAN+rVV10 is typically 25 to 35% too narrow, by our tests.", "With spin–orbit coupling a gap in r²SCAN+rVV10 is usually too narrow, so it needn't be nearer the real one than the gap without."], "structure": {"cell": {"a": 4.22, "c": 20.839}, "sites": [["Ge", "3a", 0, 0, 0], ["I", "6c", 0, 0, 0.2494]], "relaxed_in": "r²SCAN+rVV10", "before_relaxation": {"source": "a calculated one from the Materials Project", "space_group": "P-3m1", "cell": {"a": 4.263, "c": 21.802}, "sites": [["Ge", "1a", 0, 0, 0], ["Ge", "2d", "1/3", "2/3", 0.3316], ["I", "2c", 0, 0, 0.2516], ["I", "2d", "1/3", "2/3", 0.0798], ["I", "2d", "1/3", "2/3", 0.5885]]}}, "values": {"formation_energy_eV_per_atom": -0.307, "energy_above_hull_meV_per_atom": 0, "cohesive_energy_eV_per_atom": 2.63, "band_gap_eV": 2.19, "gap_is_direct": false, "least_direct_gap_eV": 2.23, "density_g_per_cm3": 5.06, "volume_Å3_per_atom": 35.71, "magnetic_order": "none", "formation_energy_with_spin_orbit_eV_per_atom": -0.294, "band_gap_with_spin_orbit_eV": 2.06, "least_direct_gap_with_spin_orbit_eV": 2.06, "dimensions_of_bonding": 2, "is_polar": false, "nearest_neighbours_Å": {"Ge–I": 3.0}, "neighbours": {"Ge": "6 I at 3.00 Å [GeI₆ octahedron]", "I": "3 Ge at 3.00 Å"}, "lowest_mixture_of_other_formulas": [{"formula": "GeI3", "space_group": "R-3", "share_of_atoms": 0.889, "formation_energy_eV_per_atom": -0.3, "structure_is_by_analogy": true}, {"formula": "Ge", "share_of_atoms": 0.111}], "energy_above_that_mixture_meV_per_atom": -40}, "measured": ["Measured on GeI2 (P-3m1): band gap 2.59 eV (optical measurement).", "Measured on GeI2 (P-3m1): cohesive energy 2.31 eV per atom (heats of formation).", "Measured on GeI2 (P-3m1): formation enthalpy -88.002 kJ/mol (298 K).", "Measured on GeI2 (P-3m1): formation enthalpy -0.318 eV/atom (298 K).", "Measured on GeI2 (P-3m1): formation enthalpy -92 kJ/mol (298 K).", "Measured on GeI2 (P-6m2): volume 32.94 Å³/atom (diffraction)."], "notes_on_the_results": {"notes": ["The crystal's relaxation began in space group P-3m1 with 9 atoms in the primitive cell, and ended within 0.03 Å of the higher symmetry of space group R-3m.", "Through its 6 I, Ge shares edges with 6 Ge.", "The strongest bonds, judged by their lengths, form layers, and the shortest contact between those is I–I at 4.22 Å.", "The formation energy is relative to diamond Ge and solid I₂.", "Another structure of this formula, in space group P-3m1, lies 2 meV per atom below the crystal, which counts as a tie, and has nearly the same volume.", "No moments survive from a start with parallel spins.", "The band gap is indirect, from a point near k = (0.03, 0.07, 1.47) to the zone-boundary point k = (0, 0, 1.5). At their nearest, the two edges' k-points lie 0.15 Å⁻¹ apart. The least direct gap lies at the zone-boundary point k = (0, 0, 1.5). Here k is in the reciprocal axes of the conventional cell."]}, "run_times": {"relaxation_and_ground_state": ["Our DFT code, r²SCAN+rVV10 single point, 3 runs: from 5 s (3 atoms, 64 k-points) to 11 s (9 atoms, 36 k-points, spin-polarised) on 4 vCPUs (AMD EPYC), summing to 22 s.", "Our DFT code, r²SCAN+rVV10 relaxation, 3 runs: from 6 s (3 atoms, 108 k-points, 2 steps) to 16 s (9 atoms, 36 k-points, 6 steps) on 4 vCPUs (AMD EPYC), summing to 31 s.", "Our DFT code, r²SCAN+rVV10 relaxation (9 atoms, 162 k-points, 2 steps): 10 s on 16 vCPUs (AMD EPYC).", "Our DFT code, r²SCAN+rVV10 single point with band energies, 3 runs (3 atoms, 108 k-points): from 6 s (bands at 69 k-points) to 6 s (bands at 7 k-points) on 4 vCPUs (AMD EPYC), summing to 18 s.", "Our DFT code, r²SCAN+rVV10+SOC single point with band energies (3 atoms, 64 k-points, bands at 11 k-points): 8 s on 4 vCPUs (AMD EPYC).", "Our DFT code, r²SCAN+rVV10+SOC single point with band energies (3 atoms, 64 k-points, with a search for the band edges over many further k-points): 5 s on 16 vCPUs (AMD EPYC).", "Together these used 9.3 vCPU-minutes."]}}